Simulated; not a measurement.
{"formula": "BaCo2F6", "space_group": "P-31m", "property": "lattice thermal conductivity", "of": {"temperature_K": 300}, "method": {"name": "harmonic phonons by finite displacements in r²SCAN+U", "program": "Our DFT code for the forces and phonopy 4.13 for the interpolation, with our own scripts for the force constants and sums", "known_error": "In our tests of r²SCAN, 11 of 136 crystals with a measured structure had an imaginary mode, and in 7 crystals whose lowest mode was at 20i to 73i cm⁻¹, VASP's lay within 9 cm⁻¹ of it."}, "notes": ["The remaining notes are on the crystal's structure and ground state.", "In our tests on five chlorides and bromides, the gap in r²SCAN with a U was up to 1.5 eV too narrow. We have tested no fluoride, whose gap may be several eV too narrow.", "r²SCAN+U can choose the wrong magnetic order, or give one to a crystal that really has none."], "caution": "Some of these results are doubtful; see the notes after them.", "structure": {"cell": {"a": 5.423, "c": 5.557}, "sites": [["Ba", "1a", 0, 0, 0], ["Co", "2d", "1/3", "2/3", 0.5], ["F", "6k", 0.368, 0, 0.3002]], "relaxed_in": "r²SCAN+U (U = 2.3 eV on Co)", "starting_structure": "a calculated one from the Alexandria database"}, "values": {"conductivity_W_per_m_K": null}, "ground_state": {"method": "r²SCAN+U", "program": "our DFT code", "energy_above_hull_meV_per_atom": 34, "magnetic_order": "ferromagnetic", "kind_of_order_is_decided_in_this_method": false}, "notes_on_the_results": {"notes": ["No conductivity was calculated, since the Boltzmann equation needs every phonon to be real.", "There are imaginary modes at 1 of the 4 wavevectors that were calculated. The lowest calculated mode is 16i cm⁻¹ at L. It has 41% of its kinetic energy on Ba, 40% on F and 19% on Co, and moves the atoms mostly perpendicular to c. F moves furthest. So the crystal would probably distort at 0 K, unless zero-point motion prevents it. Heat can make such a structure stable, which harmonic phonons can't show.", "The remaining notes are on the crystal's structure and ground state.", "The magnetic order is undecided, since the lowest states are too close to rank with confidence."]}, "run_times": {"this_property": ["Our DFT code, r²SCAN+U single point, 9 runs (9 atoms, 96 k-points, spin-polarised): 14 to 48 s each on 4 vCPUs (AMD EPYC), summing to 6.1 min.", "Our DFT code, r²SCAN+U single point, 20 runs (18 atoms, 48 k-points, spin-polarised): 22 to 31 s each on 16 vCPUs (AMD EPYC), summing to 8.9 min.", "Our DFT code, PBEsol+U single point, 5 runs (9 atoms, spin-polarised): from 7 s (4×4×4 k-mesh, light settings) to 15 s (7×7×7 k-mesh) on 4 vCPUs (AMD EPYC), summing to 47 s.", "Our DFT code, PBEsol+U search for the lowest filling of the orbitals, 2 runs (9 atoms, 3×3×3 k-mesh, spin-polarised, light settings): 5 to 12 s each on 4 vCPUs (AMD EPYC).", "Our DFT code, PBEsol+U relaxation (9 atoms, 81 k-points, spin-polarised, 5 steps): 12 s on 4 vCPUs (AMD EPYC).", "Our DFT code, PBEsol+U single point with band energies, 3 runs (9 atoms, 7×7×7 k-mesh, spin-polarised): from 18 s (bands at 16 k-points) to 27 s (bands at 67 k-points) on 4 vCPUs (AMD EPYC), summing to 67 s.", "Our DFT code, PBEsol+U DFPT permittivity and Born charges with their ground state (9 atoms, 81 k-points, spin-polarised): 33 s on 16 vCPUs (AMD EPYC).", "phonopy, phonon spectrum and thermal properties from given force constants (9 atoms): 2 s on 4 vCPUs (AMD EPYC).", "phonopy, phonon density of states from given force constants (9 atoms): 2 s on 4 vCPUs (AMD EPYC).", "Together these used 3.1 vCPU-hours."]}}